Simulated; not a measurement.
{"formula": "BiInF6", "space_group": "R-3", "property": "Seebeck coefficient against doping and temperature", "of": {"carriers": "electrons"}, "method": {"name": "Boltzmann equation at a constant relaxation time, on HSE06's bands with spin–orbit coupling, as our own script fitted them to its levels and r²SCAN's", "program": "The DFT code and BoltzTraP2 26.3.1", "known_error": "In our only tests with gaps over 1 eV in r²SCAN, on three oxides and TiCoSb, whose gaps reach 2.2 eV, it fell short of all 14 measured coefficients, typically by a third."}, "notes": ["BoltzTraP2 interpolated the bands from 270 k-points that symmetry leaves distinct, and misses further points near the edges by about 1 meV.", "Each mass is that of one parabolic band with as many electrons and the same conductivity or Seebeck coefficient.", "The values without an axis are for grains of all orientations side by side.", "While one sign of carrier conducts, the coefficient depends on how the relaxation time changes with energy, and not on its length. The second set of values has scattering in proportion to the density of states, which in doped crystals missed measurements by more, nearly always falling short, and sometimes had the wrong sign.", "The highest power factor is sought among the dopings of 10¹⁷ to 10²¹ per cm³ that give the coefficient the carriers' own sign, and leave the Fermi level within 0.5 eV of the gap.", "Doping only moves the Fermi level in the static crystal's bands, which is crude at 10²¹ per cm³. Phonon drag and polarons are left out, and whether the crystal can be so doped or so heated isn't calculated.", "The remaining notes are on the crystal's structure and ground state.", "Without spin–orbit coupling, the gap in r²SCAN of a compound of Pb, Bi or Po can be far wider than the real one, as it is in PbTe and Bi₂Te₃.", "With spin–orbit coupling a gap in r²SCAN is usually too narrow, so it needn't be nearer the real one than the gap without."], "values": {"net_doping_per_cm3": [1e+18, 1e+19, 1e+20, 1e+21], "seebeck_coefficient_microvolt_per_K": {"300 K": [-630, -432, -240, -85], "600 K": [-720, -521, -325, -141], "900 K": [-761, -562, -365, -171]}, "seebeck_coefficient_with_scattering_by_density_of_states_microvolt_per_K": {"300 K": [-568, -371, -184, -39], "600 K": [-658, -460, -264, -85], "900 K": [-707, -508, -311, -120]}, "seebeck_coefficient_by_axis_microvolt_per_K": {"a": {"300 K": [-631, -434, -241, -86], "600 K": [-721, -523, -326, -142], "900 K": [-762, -564, -366, -172]}, "c": {"300 K": [-628, -431, -239, -84], "600 K": [-718, -519, -323, -139], "900 K": [-759, -561, -363, -169]}}, "conductivity_over_relaxation_time_1e18_per_ohm_m_s": {"300 K": [0.023, 0.23, 2.2, 19], "600 K": [0.019, 0.19, 1.9, 16], "900 K": [0.015, 0.15, 1.5, 13]}, "conductivity_over_relaxation_time_by_axis_1e18_per_ohm_m_s": {"a": {"300 K": [0.02, 0.2, 2.0, 17], "600 K": [0.017, 0.17, 1.7, 15], "900 K": [0.013, 0.13, 1.3, 12]}, "c": {"300 K": [0.028, 0.28, 2.7, 23], "600 K": [0.023, 0.23, 2.2, 19], "900 K": [0.018, 0.18, 1.8, 16]}}, "fermi_level_above_the_conduction_band_bottom_eV": {"300 K": [-0.12, -0.06, 0.0, 0.11], "600 K": [-0.31, -0.19, -0.07, 0.08], "900 K": [-0.52, -0.34, -0.16, 0.04]}, "conductivity_mass_in_electron_masses": {"300 K": [1.2, 1.2, 1.3, 1.5], "600 K": [1.5, 1.5, 1.5, 1.7], "900 K": [1.9, 1.9, 1.9, 2.2]}, "seebeck_mass_in_electron_masses": {"300 K": [2.9, 2.9, 2.9, 3.0], "600 K": [2.9, 2.9, 2.9, 2.8], "900 K": [2.6, 2.6, 2.6, 2.5]}, "highest_power_factor_over_relaxation_time_1e10_W_per_m_K2_s": {"300 K": 16, "600 K": 33, "900 K": 38}, "doping_at_that_power_factor_per_cm3": {"300 K": 4e+20, "600 K": 7e+20, "900 K": 8e+20}, "seebeck_coefficient_at_that_power_factor_microvolt_per_K": {"300 K": -141, "600 K": -170, "900 K": -186}, "gap_of_these_bands_eV": 5.26}, "structure": {"cell": {"a": 5.523, "c": 15.387}, "sites": [["Bi", "3a", 0, 0, 0], ["In", "3b", 0, 0, 0.5], ["F", "18f", 0.0174, 0.3759, 0.2464]], "relaxed_in": "r²SCAN", "starting_structure": "a calculated one from the Alexandria database"}, "ground_state": {"method": "r²SCAN", "program": "dft", "energy_above_hull_meV_per_atom": 52, "magnetic_order": "none"}, "notes_on_the_results": {"notes": ["The bands are r²SCAN's, corrected by a fit to HSE06's own levels at 46 k-points. Near the edges the fit misses a point that is left out of it by about 1 meV, on average.", "The bands have a gap of 5.26 eV, against a gap of 4.36 eV in r²SCAN with spin–orbit coupling.", "Within 0.3 eV of their bottom, the conduction bands have minima at the zone-boundary point k = (0.5, 0, 0.5) (3 valleys) and at the zone-boundary point k = (0, 0, 1.5) (one valley, 0.01 eV higher). Here k is in the reciprocal axes of the conventional cell. Valleys with a barrier of under 15 meV between them count as one."]}, "run_times": {"this_property": ["r²SCAN+SOC single point with band energies, 3 runs (8 atoms, 4×4×4 k-mesh): from 8 s (bands at 56 k-points) to 16 s (bands at 124 k-points) on 16 vCPUs, summing to 36 s.", "r²SCAN+SOC single point with band energies, 2 runs (8 atoms, 4×4×4 k-mesh): 7 s (bands at 7 k-points) and 12 s (bands at 10 k-points) on 4 vCPUs (AMD EPYC).", "Gaussian-process model of a hybrid's correction to the bands, 3 runs: 1 to 2 s each on 4 vCPUs (Intel Xeon), summing to 4 s.", "HSE06+SOC single point with band energies, 2 runs (8 atoms, 50 k-points, light settings): 60 s (bands at 16 k-points) and 76 s (bands at 20 k-points) on 16 vCPUs (AMD EPYC).", "BoltzTraP2, band interpolation and Boltzmann transport (8 atoms, 2 bands, 270 irreducible k-points): 3 s on 4 vCPUs (Intel Xeon).", "BoltzTraP2, band interpolation and search for valleys (8 atoms, 2 bands, 270 irreducible k-points): 2 s on 4 vCPUs (Intel Xeon).", "Together these used 48 vCPU-minutes."]}}